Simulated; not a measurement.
{"formula": "Bi6MnTe10", "space_group": "R-3m", "property": "refractive index and optical absorption", "method": {"name": "r²SCAN+rVV10 by independent particles, moved to HSE06's gap, without excitons, local fields, phonons or spin–orbit coupling", "program": "dft", "known_error": "In our test on PbTe, whose gap spin–orbit coupling nearly closes, this method falsely made it a solar cell of 28% efficiency."}, "notes": ["Spin–orbit coupling, which is left out, may change the gap and this spectrum.", "The onsets share the error of HSE06's gap. In our tests on 44 magnetic insulators of 3d metals, HSE06 missed the measured gap, mostly an edge of absorption, by 0.7 eV on average, and was usually too wide.", "The remaining notes are on the crystal's structure and ground state.", "The ground state's band edges weren't searched for again with spin–orbit coupling, so its gap with that may be too wide. The ground state's two gaps alone don't show whether spin–orbit coupling has inverted the bands.", "Without spin–orbit coupling, the gap in r²SCAN+rVV10 of a compound of Pb, Bi or Po can be far wider than the real one, as it is in PbTe and Bi₂Te₃.", "With spin–orbit coupling a gap in r²SCAN+rVV10 is usually too narrow, unless the bands are inverted, so it needn't be nearer the real one than the gap without.", "r²SCAN+rVV10 can choose the wrong magnetic order, or give one to a crystal that really has none."], "caution": "Some of these results are doubtful; see the notes after them.", "structure": {"cell": {"a": 4.361, "c": 104.449}, "sites": [["Bi", "6c", 0, 0, 0.2368], ["Bi", "6c", 0, 0, 0.2984], ["Bi", "6c", 0, 0, 0.4692], ["Mn", "3a", 0, 0, 0], ["Te", "6c", 0, 0, 0.0513], ["Te", "6c", 0, 0, 0.1162], ["Te", "6c", 0, 0, 0.181], ["Te", "6c", 0, 0, 0.348], ["Te", "6c", 0, 0, 0.4133]], "relaxed_in": "r²SCAN+rVV10", "starting_structure": "a guess, made by putting other elements into another crystal's structure, and relaxing or resizing it with learned potentials"}, "values": {"refractive_index_at_long_wavelengths": 4.79, "electronic_permittivity": 22.9, "refractive_index_at_589_nm": 6.56, "refractive_index_at_589_nm_by_polarisation": {"across c": 6.48, "along c": 6.82}, "birefringence_at_long_wavelengths": 0.153, "birefringence_at_589_nm": 0.34, "abbe_number": null, "onset_of_direct_absorption_at_1_per_μm_eV": 1.16, "onset_above_band_gap_eV": 0.25, "onset_of_direct_absorption_at_10_per_μm_eV": 1.41, "direct_absorption_at_589_nm_per_μm": 76, "efficiency_of_an_ideal_solar_cell_0.5_μm_thick_by_direct_absorption_percent": 24.9}, "ground_state": {"method": "r²SCAN+rVV10", "program": "dft", "energy_above_hull_meV_per_atom": 4, "magnetic_order": "ferromagnetic", "kind_of_order_is_decided_in_this_method": false}, "notes_on_the_results": {"notes": ["Spin–orbit coupling takes much of r²SCAN+rVV10's gap, so this spectrum, which lacks it, may be far from the real one.", "Every transition is moved up by 0.15 eV, which makes the least direct gap 0.92 eV, as in HSE06. That is also its band gap, to within 0.02 eV.", "The transition across r²SCAN+rVV10's least direct gap, at Γ, is allowed: its Kane energy 2|p|²/m is 1.04 eV, as a mean over polarisations (0.00 across c and 3.1 along c). That is summed over the 2 transitions within about 0.03 eV of the lowest.", "The polarisations' onsets lie close together: their spread, from where one reaches 1 per μm to where all do, is 0.02 eV.", "Up to 8 eV, the mean ε₂, smoothed by 0.1 eV, has a peak of 52 at 2.4 eV.", "Light of 589 nm lies above the direct gap, so the index there is the real part of a complex one, which we haven't tested and which can change fast with the wavelength. The mean index doesn't rise from 656 nm to 486, where it is 7.02 and 4.56, so it has no Abbe number.", "Sunlight (AM1.5G) offers 52.1 mA/cm² above the band gap of 0.91 eV, of which a film 500 nm thick on a mirror, with no reflection at its front, absorbs 43.5. With only the radiative loss of a perfect absorber with that gap, a film's efficiency would be 24.9%.", "In a magnet one shift for all transitions is crude, and those within an ion's own shell, which colour many such crystals, are missing. Local fields would lower the index and the absorption most for light polarised perpendicular to its layers. In our tests on four layered semiconductors, that index less the one within the layers was 0.2 to 0.6 too high, so a large birefringence may be half the real one, and a small one many times too small or of the wrong sign. With Bi, spin–orbit coupling could lower the edge by anything from almost nothing to about 1.2 eV, and no value from this spectrum is corrected for that.", "The remaining notes are on the crystal's structure and ground state.", "The magnetic order is undecided, since the lowest states are too close to rank with confidence."]}, "run_times": {"this_property": ["HSE06 single point with band energies, 2 runs (17 atoms, 25 k-points, bands at 6 k-points, spin-polarised): 77 to 78 s each on 32 vCPUs (AMD EPYC).", "PBEsol+U single point, 2 runs (17 atoms, 16 k-points, spin-polarised): 16 s each on 4 vCPUs (AMD EPYC).", "PBEsol+U search for the lowest filling of the orbitals (17 atoms, 16 k-points, spin-polarised, light settings): 58 s on 4 vCPUs (AMD EPYC).", "r²SCAN+rVV10 single point with independent-particle optics (17 atoms, 200 k-points, 239 bands, k·p interpolation between the k-points, spin-polarised): 2.2 min on 16 vCPUs (AMD EPYC).", "r²SCAN+rVV10 single point with independent-particle optics (17 atoms, 200 k-points, 1 k-point for the optics, 34 empty bands, spin-polarised): 90 s on 16 vCPUs (AMD EPYC).", "Together these used 2.5 vCPU-hours."]}}